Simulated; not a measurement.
{"material": "amorphous Hf₅₂Sr₃₉Y₉ oxynitride with 7% N", "nominal_atomic_percent": {"Hf": 20.7, "N": 4.21, "O": 55.98, "Sr": 15.53, "Y": 3.58}, "how_its_cells_were_made": "The learned potential PET-MAD-S 1.6 cooled 6 melts of about 101 atoms (starting temperature 4400 to 4500 K) at 98 to 99 K/ps, with its pressure corrected to DFT's, to 45% of their starting temperature, and then to 300 K in a few ps. VASP, in r²SCAN+rVV10 without spin, then relaxed each glass's atoms and volume at 0 K. Springs kept the hot anions from pairing. So fast a quench leaves more disorder than a real glass has, and the composition may really crystallise or unmix.", "cell": "Number 6 of 6. One cell's values scatter about the glass's.", "atoms_in_the_cell": {"Hf": 22, "N": 5, "O": 57, "Sr": 16, "Y": 3}, "structure": {"method": "A learned potential's quench, last relaxed in r²SCAN+rVV10 by our DFT code.", "cubic_cell_side_angstrom": 11.55, "positions_angstrom": {"Hf": [[0.62, 5.21, 6.41], [10.79, 10.88, 8.01], [4.59, 2.17, 2.65], [10.24, 3.44, 0.77], [8.67, 6.03, 0.78], [0.93, 2.0, 6.79], [9.26, 3.85, 5.54], [6.58, 3.29, 11.17], [11.05, 1.25, 3.82], [4.57, 1.67, 5.93], [7.47, 8.98, 0.37], [2.7, 7.46, 4.86], [2.11, 3.8, 3.53], [2.91, 11.44, 3.93], [8.61, 9.48, 3.08], [1.25, 1.74, 0.27], [6.71, 6.27, 9.76], [6.64, 2.82, 8.05], [1.09, 8.12, 7.7], [1.99, 7.29, 1.61], [5.08, 7.44, 7.21], [3.19, 4.3, 0.72]], "N": [[6.98, 5.07, 0.63], [7.2, 4.31, 9.4], [4.16, 4.22, 2.68], [3.03, 7.74, 7.09], [2.83, 1.27, 6.91]], "O": [[2.67, 0.84, 10.74], [7.08, 6.96, 7.93], [1.43, 5.13, 2.18], [5.62, 9.24, 7.02], [6.1, 1.75, 9.71], [8.52, 2.56, 0.45], [11.49, 7.3, 1.12], [2.55, 2.49, 1.71], [11.17, 0.5, 5.84], [9.8, 11.15, 3.44], [11.04, 2.3, 10.91], [10.08, 5.03, 11.08], [4.74, 6.54, 9.14], [3.97, 10.1, 9.74], [0.82, 7.28, 5.8], [0.99, 11.46, 3.41], [1.86, 3.62, 10.9], [5.94, 2.03, 1.21], [3.21, 6.27, 0.26], [10.65, 9.02, 7.08], [5.81, 2.36, 4.23], [6.7, 9.61, 2.14], [2.73, 9.57, 4.8], [8.09, 7.47, 2.02], [10.89, 3.63, 6.84], [2.3, 8.99, 0.55], [6.16, 1.02, 7.02], [7.18, 10.59, 10.89], [8.37, 2.85, 7.06], [3.18, 1.98, 4.25], [7.77, 9.64, 4.88], [7.7, 4.82, 4.84], [4.92, 7.05, 5.24], [9.62, 4.84, 2.2], [4.6, 11.4, 5.11], [9.27, 9.72, 1.04], [3.99, 0.11, 2.35], [0.1, 1.2, 8.41], [4.6, 3.81, 10.99], [1.31, 10.13, 7.95], [8.34, 7.34, 10.71], [5.83, 7.81, 11.34], [0.21, 6.2, 8.14], [1.13, 7.87, 3.38], [8.89, 11.38, 8.05], [0.45, 11.47, 0.29], [10.92, 10.05, 9.82], [2.26, 5.25, 4.94], [9.95, 8.24, 3.89], [10.48, 5.48, 5.18], [5.03, 3.45, 7.06], [11.37, 2.27, 2.04], [1.77, 3.88, 7.52], [0.7, 2.78, 4.69], [3.57, 7.47, 2.95], [9.31, 2.33, 4.28], [1.66, 7.92, 9.66]], "Sr": [[9.52, 0.14, 11.1], [7.61, 3.3, 2.76], [5.47, 9.36, 4.3], [4.96, 11.54, 0.05], [3.4, 2.43, 9.13], [3.51, 10.41, 7.22], [8.8, 7.68, 6.13], [5.54, 6.62, 1.95], [6.63, 10.79, 8.61], [0.04, 9.78, 1.77], [10.81, 7.5, 10.34], [2.36, 5.5, 9.28], [8.26, 0.44, 5.74], [5.31, 4.73, 4.99], [10.06, 3.47, 9.03], [0.1, 9.63, 4.95]], "Y": [[10.95, 6.45, 3.21], [1.65, 10.42, 10.27], [3.82, 8.13, 10.51]]}}, "density": {"method": "The volume that VASP's r²SCAN+rVV10 gave after the learned potential's quench.", "known_error": "It was 4% from the measured density (root mean square) in 45 oxide glasses and dense films.", "g_per_cm3": 7.09}, "thermal_conductivity": {"method": "Calculated by the harmonic theory of Allen and Feldman, in r²SCAN+rVV10 without spin, by our plane-wave PAW DFT code. That relaxed the cell's atoms again at its volume, to 0.003 eV/Å, and found its force constants by perturbation theory, at 500 eV and Γ. They were interpolated to 4×4×4 wavevectors, with the long-ranged forces of the Born charges. A mode's diffusivity sums its couplings to the others by the heat flux, and we gave that sum's delta function a Gaussian's standard deviation of 0.91 meV, which is four spacings of the lower half of the modes. The modes have Bose–Einstein statistics, and the structure is frozen at every temperature. Anharmonicity, the long free paths of sound waves, any electrons' heat and a film's interfaces are left out.", "known_error": "It usually reads low, and it failed its check on films. For about 55 bulk oxide glasses at room temperature, it gave a median 0.8 of the measured value, and 0.65 to 1.1 for eight in ten. About a quarter of those were measured as diffusivities, which we multiplied by our own heat capacities. For 19 oxide and nitride films the median was 0.8 too, but that range was 0.5 to 1.6, and it predicted the changes between one laboratory's films no better than assuming none. In–Zn and In–Ga–Zn oxides read 0.45 to 0.75, and no oxide of Hf or Zr could be checked. Other temperatures are nearly unchecked, and the cold values can be much lower still, as Si₃N₄'s was at 100 K.", "at_300_k_w_per_m_k": 0.705, "along_x_y_and_z_at_300_k_w_per_m_k": [0.67, 0.71, 0.735], "by_temperature_w_per_m_k": {"100 K": 0.39, "150 K": 0.514, "200 K": 0.602, "250 K": 0.663, "300 K": 0.705, "400 K": 0.756, "500 K": 0.784, "600 K": 0.8}}, "dielectric_response": {"method": "Perturbation theory in r²SCAN+rVV10 by our DFT code, on a shifted 2×2×2 mesh, with the ions' part from the harmonic modes at Γ. One soft mode can dominate that part in a cell.", "known_error": "These weren't themselves checked against measurements. In 356 oxide cells both constants were a median 2% above those of a method in VASP, whose static constant erred by about 25% against measured oxides. That one was 1.6 to 1.8 times too high for five of nine films with much La or Zr, and only 0.4 to 0.6 of the four highest measured constants, those of Nb₂O₅, SrTa₂O₆, LaLuO₃ and a bismuth borate.", "electronic_dielectric_constant": 3.91, "static_dielectric_constant": 16.0, "mean_born_charges_e": {"Hf": 4.45, "N": -2.83, "O": -2.38, "Sr": 2.54, "Y": 3.79}}, "run_times": ["r²SCAN+rVV10 relaxation, perturbation theory with a field and Allen–Feldman sums in our DFT code (103 atoms): 1,072 s on 16 vCPUs (AMD EPYC)."]}